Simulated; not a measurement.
{"formula": "Mg2Au3Sn", "space_group": "P4/mmm", "property": "Mössbauer parameters", "of": {"nucleus": "119Sn"}, "method": {"name": "r²SCAN", "program": "dft", "known_error": "In our tests its isomer shifts missed 27 measured ones by 0.12 mm/s on average, and its splittings were typically a quarter off, and too large for tin(II)."}, "notes": ["The parameters are for atoms at rest. Velocities are for the γ ray of 23.87 keV. The splitting has the sign of eQVzz, for the excited level's tabulated quadrupole moment Q of −132 mb (Stone, IAEA, INDC(NDS)-0833, 2021).", "The isomer shift is against CaSnO₃ or SnO₂, from the density at the nucleus by a straight line that is fitted to the measured shifts of 27 sites. How well it ranks similar crystals hasn't been tested.", "Spin–orbit coupling is left out, which can move the gradients at and beside Au and Sn. In our tests it moved some heavy elements' by next to nothing, and Bi's in Bi₂Se₃ by over half."], "structure": {"cell": {"a": 3.452, "c": 9.483}, "sites": [["Mg", "2g", 0, 0, 0.1612], ["Au", "1c", 0.5, 0.5, 0], ["Au", "2h", 0.5, 0.5, 0.3085], ["Sn", "1b", 0, 0, 0.5]], "relaxed_in": "r²SCAN", "starting_structure": "a calculated one from the Alexandria database"}, "values": {"sites": {"Sn": {"isomer_shift_mm_per_s": 2.64, "quadrupole_splitting_mm_per_s": 0.73, "Vzz_1e21_V_per_m2": -8.82, "asymmetry": 0, "Vzz_axis": "along c (towards a neighbouring Mg)"}}}, "ground_state": {"method": "r²SCAN", "program": "dft", "energy_above_hull_meV_per_atom": 81, "magnetic_order": "none"}, "notes_on_the_results": {"notes": ["By Löwdin's projections, Sn's valence shell holds 1.77 s and 2.92 p electrons, of which the p orbital along the axis of Vzz holds 1.15 electrons, and the two across it 0.88 each on average. These counts move charge from anions to cations, so they compare only between sites with like neighbours, and to about 0.03 electron. In our tests such counts followed large changes of a gradient, but not always those of about 10%. In a few test crystals an s electron was worth about +3.6 mm/s of shift, and a p electron −0.4."]}, "run_times": {"this_property": ["r²SCAN single point with electric field gradients (6 atoms, 3,468 k-points): 11 s on 16 vCPUs (AMD EPYC).", "r²SCAN single point with electric field gradients (6 atoms, 1,620 k-points): 18 s on 4 vCPUs (AMD EPYC).", "r²SCAN single point (6 atoms, 768 k-points): 17 s on 4 vCPUs (AMD EPYC).", "Together these used 5.3 vCPU-minutes."]}}